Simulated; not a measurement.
{"film": "amorphous In–Ga–Zn oxide (In:Ga:Zn = 3:1:2)", "defect": "none", "method": "Plane-wave PAW DFT in VASP 6.6.1, with the potentials In_d, Ga_d_GW, Zn, O and H, at 450 eV, in a periodic amorphous cell of about 72 metal atoms, made self-consistent at the one k-point (¼, ¼, ¼). Each run begins with a rough one in PBEsol, which in a charged cell gives a BRMIX warning, as it starts from neutral atoms. Every run is a single point at a structure that r²SCAN relaxed in our DFT code, in a cell that a learned potential had quenched. The O K edge is the absorption of X-rays by one O's 1s electron, in the dipole approximation, as the mean of three polarisations. The cell is made self-consistent, without spin, with a whole 1s electron or half of one taken from that O and from the cell, in the meta-GGA r²SCAN or LAK. With that density held, the empty levels are found at four special k-points. A line's energy is its level, plus the cost in total energy of the whole hole in the same functional, plus one constant for each method, which puts crystalline ZnO's highest peak at 537.6 eV, the median of seven published spectra, which span 1.1 eV. Lines are Gaussians, 1 eV wide at half height, and there are no vibrations or excitations of a second electron. Everything is for 528 to 548 eV. The edge is where the cross-section first reaches 0.25 Mb, the mean energy is weighted by it, and a peak is a maximum that stands out by 3% of the highest. An initial-state shift is the depth of r²SCAN's 1s level with no hole, less the mean in the perfect cell. The O were drawn at random. In, Ga and Zn count as bonded to O within 2.65, 2.35 and 2.5 Å, and to H within 2.45, 2.2 and 2.25, and H to O within 1.3.", "film's_making": "The film is modelled by 7 cubic, periodic and stoichiometric cells of 168 atoms, with no surface and no hydrogen of their own. A learned potential cooled each from a melt, at 10 K/ps from 1,900 to 700 K, at no pressure. 1 more of this film's cells was dropped for beginning to crystallise. r²SCAN relaxed the cells to zero pressure, though a cube keeps a shear stress of about 1 GPa, and aged them: it put a vacancy (neutral, and +2) or a proton at each O, or a hydride beside each metal atom, relaxed, undid that and relaxed again, and kept any form that was over 0.04 eV lower with no O–O or metal–metal bond. A wider search can still find lower ones. A sputtered or ALD film isn't made so, and its structure may differ.", "known_errors": "At three sites in r²SCAN with a whole hole, a 3×3×3 mesh in place of the four k-points changed the cross-section by 1% on average, and moved the edge and peaks by at most 0.1 eV, though a faint peak can come or go. No larger cell was tried, and no second code has repeated a spectrum.", "lab_check": "Six measured peaks of crystalline β-Ga₂O₃, In₂O₃ and Mg(OH)₂ were compared with our nearest ones. On the scale that we had fixed beforehand, from the highest peaks of ZnO and MgO, r²SCAN's with a whole hole were 1.0 eV off on average, or 30% of the peaks' spacing, which misses our bar of 15%. That matched different peaks of MgO, so after seeing the spectra we set the scale here on ZnO alone. On it the miss is 0.5 eV (15%) with a whole hole in either functional, which is no fresh test. Half a hole does as well on the oxides, but gives no separate first peak in the hydroxide. The heights weren't checked, and we found no measured spectrum of a film like these or of a defect.", "summary_of": "O K edges", "density_g/cm³": 6.19, "cells": 7, "the edge of an O drawn at random, in eV": {"values": 56, "mean": {"r²SCAN, whole hole": 531.81, "r²SCAN, half a hole": 531.69, "LAK, whole hole": 531.76}, "standard_deviation": {"r²SCAN, whole hole": 0.45, "r²SCAN, half a hole": 0.52, "LAK, whole hole": 0.45}, "least": {"r²SCAN, whole hole": 530.92, "r²SCAN, half a hole": 530.67, "LAK, whole hole": 530.82}, "most": {"r²SCAN, whole hole": 532.91, "r²SCAN, half a hole": 533.14, "LAK, whole hole": 532.84}, "mean_by_the_atom's_neighbours,_or_for_a_hydroxyl's_H_by_its_O's": {"In2Ga (3 values)": {"r²SCAN, whole hole": 531.73, "r²SCAN, half a hole": 531.63, "LAK, whole hole": 531.71}, "In2GaZn (4 values)": {"r²SCAN, whole hole": 532.1, "r²SCAN, half a hole": 531.99, "LAK, whole hole": 532.05}, "In2Zn (5 values)": {"r²SCAN, whole hole": 531.27, "r²SCAN, half a hole": 531.1, "LAK, whole hole": 531.21}, "In2Zn2 (4 values)": {"r²SCAN, whole hole": 531.6, "r²SCAN, half a hole": 531.43, "LAK, whole hole": 531.55}, "In3 (5 values)": {"r²SCAN, whole hole": 531.33, "r²SCAN, half a hole": 531.16, "LAK, whole hole": 531.29}, "In3Ga (3 values)": {"r²SCAN, whole hole": 531.6, "r²SCAN, half a hole": 531.39, "LAK, whole hole": 531.59}, "In3Zn (11 values)": {"r²SCAN, whole hole": 531.74, "r²SCAN, half a hole": 531.59, "LAK, whole hole": 531.7}, "InGaZn (7 values)": {"r²SCAN, whole hole": 531.97, "r²SCAN, half a hole": 531.91, "LAK, whole hole": 531.91}}}, "the mean energy of an O drawn at random, in eV": {"values": 56, "mean": {"r²SCAN, whole hole": 538.45, "r²SCAN, half a hole": 538.66, "LAK, whole hole": 538.41}, "standard_deviation": {"r²SCAN, whole hole": 0.22, "r²SCAN, half a hole": 0.27, "LAK, whole hole": 0.22}, "least": {"r²SCAN, whole hole": 538.07, "r²SCAN, half a hole": 538.25, "LAK, whole hole": 538.06}, "most": {"r²SCAN, whole hole": 539.05, "r²SCAN, half a hole": 539.39, "LAK, whole hole": 539.01}, "mean_by_the_atom's_neighbours,_or_for_a_hydroxyl's_H_by_its_O's": {"In2Ga (3 values)": {"r²SCAN, whole hole": 538.35, "r²SCAN, half a hole": 538.61, "LAK, whole hole": 538.32}, "In2GaZn (4 values)": {"r²SCAN, whole hole": 538.5, "r²SCAN, half a hole": 538.73, "LAK, whole hole": 538.48}, "In2Zn (5 values)": {"r²SCAN, whole hole": 538.46, "r²SCAN, half a hole": 538.59, "LAK, whole hole": 538.41}, "In2Zn2 (4 values)": {"r²SCAN, whole hole": 538.28, "r²SCAN, half a hole": 538.44, "LAK, whole hole": 538.25}, "In3 (5 values)": {"r²SCAN, whole hole": 538.37, "r²SCAN, half a hole": 538.49, "LAK, whole hole": 538.34}, "In3Ga (3 values)": {"r²SCAN, whole hole": 538.44, "r²SCAN, half a hole": 538.66, "LAK, whole hole": 538.46}, "In3Zn (11 values)": {"r²SCAN, whole hole": 538.29, "r²SCAN, half a hole": 538.45, "LAK, whole hole": 538.27}, "InGaZn (7 values)": {"r²SCAN, whole hole": 538.42, "r²SCAN, half a hole": 538.69, "LAK, whole hole": 538.37}}}, "film's_spectrum,_as_the_mean_of_56_O": {"cross-section_in_Mb_at_every_0.5_eV_from_528_eV": {"r²SCAN, whole hole": "0.00 0.00 0.00 0.00 0.01 0.03 0.08 0.19 0.35 0.54 0.73 0.86 0.90 0.88 0.82 0.77 0.73 0.73 0.74 0.74 0.72 0.69 0.66 0.63 0.59 0.54 0.49 0.45 0.41 0.38 0.37 0.35 0.34 0.33 0.33 0.33 0.34 0.34 0.35 0.35 0.35", "r²SCAN, half a hole": "0.00 0.00 0.00 0.01 0.03 0.06 0.13 0.24 0.37 0.53 0.70 0.82 0.88 0.90 0.89 0.85 0.83 0.86 0.89 0.90 0.89 0.86 0.84 0.81 0.77 0.71 0.65 0.58 0.53 0.49 0.46 0.43 0.41 0.39 0.38 0.39 0.39 0.39 0.40 0.39 0.39", "LAK, whole hole": "0.00 0.00 0.00 0.00 0.01 0.04 0.10 0.21 0.36 0.54 0.73 0.85 0.89 0.86 0.80 0.75 0.71 0.71 0.71 0.71 0.69 0.66 0.63 0.60 0.57 0.52 0.48 0.44 0.40 0.38 0.36 0.35 0.33 0.32 0.32 0.32 0.33 0.34 0.34 0.34 0.35"}, "peaks_in_eV_(and_Mb)": {"r²SCAN, whole hole": "534.0 (0.90)", "r²SCAN, half a hole": "534.6 (0.90), 537.4 (0.90)", "LAK, whole hole": "534.0 (0.89)"}, "edge_eV": {"r²SCAN, whole hole": 531.7, "r²SCAN, half a hole": 531.56, "LAK, whole hole": 531.65}, "mean_energy_eV": {"r²SCAN, whole hole": 538.45, "r²SCAN, half a hole": 538.66, "LAK, whole hole": 538.42}}}